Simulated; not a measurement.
{"material": "amorphous SiO₂/largely crystalline HfO₂ with an oxide layer of 75% Ho and 25% Ce", "family": "dipole layers between amorphous silica and largely crystalline hafnia", "design": {"dopant": "Ho", "codopant": "Ce", "share": 25}, "added_cations_1e14_per_cm2": {"Ce": 1.81, "Ho": 5.44}, "method": "Learned potentials made this structure. NEP89 quenched the two films, and PET-MAD relaxed them, and then, with every mass set to 25 u, melted the middle of the stack at 5000 K, held it at 3200 K for 4.5 ps, cooled it to 1400 K in 9 ps and then to 100 K, and relaxed it. r²SCAN in our DFT code at 500 eV (PAW, Γ point, dipole correction) then relaxed it for up to 12 steps, towards 0.12 eV/Å. Atoms tagged 0 stayed where the potentials put them, and those tagged 2 moved as one body. The undoped stacks' and crystalline oxides' values were calculated beforehand in our DFT code, with the same PAW files. A threshold shift is the vacuum step of a blank, which is the same stack with a layer of HfO₂, less this stack's. The learned potential is poor for open 4f shells, so it melted Y in place of Ho, and only the DFT relaxation tells the two apart. There Ho is trivalent, with its 4f electrons held in the core, so their levels are left out of the gap.", "check_against_measurements": "This method missed its check: for six elements, differences between mean shifts were 0.32 V off, where 0.25 was allowed and predicting no change gives 0.44. That supports a large change's direction, and not its size. The other quantities are unchecked. No measured shift was compared for Ce. No measured shift was compared for Ho.", "limits": "There is no silicon channel, gate metal or fixed charge, and the layer was put at the interface by hand. The potentials have no explicit long-range electrostatics. PET-MAD's energies favour large dipoles more than r²SCAN's do, so it probably exaggerates differences between layers. The slab's free faces can set its gap. The melt's height is fixed by an assumed volume for each oxide, which the added thickness mostly repeats.", "note": "This is one small glass. Its step scatters from glass to glass by 0.6 to 1.2 V, depending on the layer, so only the mean of many is a prediction. A state's shares are as our DFT code divides it among the atoms, and another division would give other shares.", "caution": "Some of these results are doubtful; see the notes after them.", "zero_of_the_shifts": "The blank only adds HfO₂ to HfO₂, which should shift nothing, yet its vacuum step lies 0.26 ± 0.05 V from that of the stack with no layer, for an unknown cause. So the zero of these shifts is unsure by about that much, and those from the blank were mostly more negative than the measured ones.", "threshold_shift_of_all_cells_V": {"mean": -0.411, "standard_error": 0.067, "cells": 126, "mean_from_the_stack_with_no_layer": -0.133}, "r2SCAN": {"vacuum_step_hafnia_less_silica_eV": -1.465, "slab_gap_eV": 2.053, "highest_filled_state_shares": {"Si": 0.03, "O": 0.94, "Hf": 0.0, "Ho": 0.02, "Ce": 0.0}, "lowest_empty_state_shares": {"Si": 0.0, "O": 0.04, "Hf": 0.0, "Ho": 0.0, "Ce": 0.96}, "threshold_shift_V": 0.844, "largest_force_left_eV_per_angstrom": 0.105, "dopants": {"Ce": {"effective_coordination_number": 3.85, "oxygen_bond_angstrom": 2.162, "share_of_its_oxygens_on_Si": 0.33, "share_of_its_oxygens_on_Hf": 0.67}, "Ho": {"effective_coordination_number": 4.97, "oxygen_bond_angstrom": 2.233, "share_of_its_oxygens_on_Si": 0.77, "share_of_its_oxygens_on_Hf": 0.27}}, "Si_O_Si_bridges": 37, "oxygens_on_one_Si": 22, "O_O_bonds": 0}, "structure_from_the_learned_potentials": {"cell_angstrom": [10.5, 10.5, 30.0], "elements": "Si O O Si Si O O O O Si O O O Si O Si O Si O O O O Si O Si Si Si Si O O Si O O O Si Si Si Si O O O O Si O O O Si O O O O O O O O Si O O O O O O O O O Si O Si O Si O Si O O O Hf O O Hf O Hf Hf Hf O O Hf Hf O Hf O O O Hf O Hf O O O O O Hf Hf O O Hf O Hf O O O O O O Hf Hf O O Hf O O O O O Hf O Hf O O O Hf O Hf O O O Hf Hf O O Hf O O O O O Ho O Ho O O O O Ho O O Ce Ho O O O O Ho Ho Ce O", "tags": "011110101110101011011100011100110011010010000101001111111101111000100001212211212121211222211211112122212211112111122122121122222212211212112121111111111111111111111", "positions_angstrom": [[6.169, 8.598, 8.765], [9.941, 10.405, 12.693], [9.846, 3.182, 10.012], [8.703, 0.489, 11.782], [9.431, 3.577, 15.478], [3.147, 6.063, 7.006], [1.702, 7.792, 11.68], [7.966, 6.501, 6.262], [5.338, 8.089, 10.051], [2.688, 9.523, 15.708], [8.068, 1.748, 12.482], [3.481, 0.656, 8.426], [10.141, 4.948, 15.012], [1.668, 5.991, 7.696], [8.187, 6.192, 16.127], [1.436, 3.488, 6.397], [2.494, 0.802, 20.368], [5.512, 0.309, 15.701], [7.749, 8.847, 8.956], [3.935, 5.506, 14.273], [5.131, 1.003, 10.455], [8.403, 7.92, 13.572], [9.06, 3.06, 6.742], [9.16, 4.525, 7.387], [2.323, 1.757, 8.613], [10.315, 4.141, 11.281], [6.945, 6.155, 17.109], [0.952, 7.062, 10.479], [2.502, 4.258, 5.384], [5.231, 5.897, 5.606], [8.809, 7.84, 9.689], [9.203, 4.397, 12.39], [0.892, 1.212, 9.135], [1.892, 6.64, 9.176], [4.772, 7.934, 11.55], [4.388, 0.488, 11.802], [6.396, 6.218, 6.75], [7.549, 8.274, 12.265], [6.425, 4.864, 7.687], [9.197, 1.808, 7.776], [1.68, 10.044, 14.549], [5.918, 7.503, 7.606], [6.14, 3.351, 7.11], [2.119, 2.193, 7.061], [5.834, 2.175, 8.18], [2.846, 2.842, 9.74], [3.899, 4.96, 6.033], [2.875, 1.263, 11.816], [10.445, 3.09, 5.802], [4.702, 3.563, 6.361], [3.91, 9.378, 11.791], [3.845, 3.811, 12.093], [0.26, 5.636, 10.803], [10.184, 8.274, 15.661], [4.154, 6.459, 11.783], [2.682, 2.909, 11.377], [5.216, 0.9, 13.047], [9.116, 0.669, 10.215], [7.493, 2.953, 6.228], [6.051, 4.694, 17.137], [8.042, 7.293, 11.032], [10.315, 8.268, 10.14], [1.204, 3.372, 11.807], [9.209, 6.753, 8.594], [0.376, 6.528, 6.775], [5.028, 0.92, 8.844], [7.604, 9.787, 11.744], [9.854, 1.72, 9.258], [5.696, 10.062, 8.344], [9.309, 6.097, 7.145], [1.32, 4.409, 7.757], [4.502, 5.206, 12.817], [7.44, 10.041, 22.798], [6.987, 10.311, 15.257], [2.186, 2.305, 24.564], [5.69, 3.677, 23.089], [10.164, 2.183, 15.097], [7.526, 8.712, 18.92], [3.942, 6.26, 24.192], [2.132, 8.579, 20.902], [2.19, 3.675, 23.091], [5.842, 9.863, 19.04], [9.189, 8.927, 23.091], [5.546, 0.89, 20.359], [5.692, 5.115, 24.615], [7.437, 1.964, 20.513], [0.377, 7.186, 20.424], [7.438, 7.515, 22.607], [0.442, 6.262, 24.192], [0.437, 7.514, 22.607], [9.19, 7.556, 24.565], [4.028, 5.947, 18.761], [2.098, 9.728, 19.136], [5.692, 10.365, 24.614], [2.196, 4.58, 18.772], [0.417, 8.53, 18.852], [0.162, 5.856, 18.691], [9.158, 3.362, 20.935], [2.187, 7.555, 24.567], [9.198, 3.482, 17.14], [2.189, 8.926, 23.093], [7.442, 6.262, 24.191], [3.934, 7.514, 22.608], [5.584, 1.945, 15.444], [0.44, 1.012, 24.189], [0.44, 10.04, 22.801], [0.503, 2.0, 20.558], [7.53, 0.788, 18.803], [9.186, 0.859, 20.67], [5.839, 7.285, 16.924], [0.436, 2.264, 22.605], [3.967, 8.842, 19.026], [9.48, 0.128, 17.044], [9.185, 4.538, 19.225], [7.477, 7.36, 20.482], [9.19, 10.365, 24.615], [3.933, 2.264, 22.606], [5.616, 4.709, 19.29], [0.442, 4.791, 22.802], [2.19, 10.364, 24.615], [2.187, 3.322, 20.97], [5.687, 2.307, 24.56], [2.135, 6.087, 20.376], [3.909, 7.274, 20.411], [2.193, 5.114, 24.616], [3.94, 1.013, 24.19], [9.187, 2.307, 24.561], [3.94, 4.79, 22.801], [5.688, 7.556, 24.563], [9.19, 3.678, 23.089], [7.339, 3.404, 19.067], [7.441, 1.013, 24.188], [3.939, 10.04, 22.801], [7.478, 5.992, 18.721], [2.104, 5.464, 17.005], [5.689, 8.928, 23.09], [3.935, 2.176, 20.57], [7.435, 2.266, 22.604], [5.701, 3.406, 20.99], [9.191, 10.033, 19.029], [9.191, 5.115, 24.615], [9.207, 8.626, 20.889], [7.441, 4.792, 22.799], [9.123, 6.048, 20.666], [2.283, 10.273, 17.135], [6.424, 2.63, 13.438], [7.864, 3.529, 14.972], [1.516, 9.78, 12.428], [4.026, 3.429, 19.012], [0.51, 0.615, 19.034], [4.214, 9.924, 15.263], [5.706, 6.166, 20.675], [3.999, 6.308, 16.248], [5.761, 8.665, 20.9], [5.426, 0.317, 17.354], [0.723, 1.626, 16.945], [9.054, 9.922, 14.867], [5.994, 7.973, 12.61], [0.404, 3.361, 19.114], [2.13, 2.909, 17.347], [6.105, 4.842, 12.97], [7.046, 2.517, 16.988], [8.212, 5.646, 13.817], [0.339, 6.677, 16.466], [2.55, 7.929, 15.986]]}, "structure_after_r2SCAN": {"cell_angstrom": [10.5, 10.5, 30.0], "elements": "Si O O Si Si O O O O Si O O O Si O Si O Si O O O O Si O Si Si Si Si O O Si O O O Si Si Si Si O O O O Si O O O Si O O O O O O O O Si O O O O O O O O O Si O Si O Si O Si O O O Hf O O Hf O Hf Hf Hf O O Hf Hf O Hf O O O Hf O Hf O O O O O Hf Hf O O Hf O Hf O O O O O O Hf Hf O O Hf O O O O O Hf O Hf O O O Hf O Hf O O O Hf Hf O O Hf O O O O O Ho O Ho O O O O Ho O O Ce Ho O O O O Ho Ho Ce O", "tags": "011110101110101011011100011100110011010010000101001111111101111000100001212211212121211222211211112122212211112111122122121122222212211212112121111111111111111111111", "positions_angstrom": [[6.169, 8.598, 8.765], [9.954, 10.302, 12.662], [9.868, 3.185, 9.964], [8.71, 0.41, 11.761], [9.577, 3.246, 15.267], [3.147, 6.063, 7.006], [1.728, 7.744, 11.676], [7.966, 6.501, 6.262], [5.331, 8.065, 10.034], [2.894, 9.248, 15.515], [8.033, 1.666, 12.411], [3.481, 0.656, 8.426], [10.299, 4.614, 14.823], [1.668, 5.991, 7.696], [8.411, 5.925, 15.976], [1.436, 3.488, 6.397], [2.731, 0.336, 20.126], [5.619, 0.1, 15.561], [7.749, 8.847, 8.956], [4.043, 5.344, 14.209], [5.134, 0.981, 10.454], [8.34, 7.732, 13.521], [9.06, 3.06, 6.742], [9.16, 4.525, 7.387], [2.323, 1.757, 8.613], [10.359, 4.101, 11.237], [7.165, 5.807, 16.95], [0.949, 7.037, 10.479], [2.502, 4.258, 5.384], [5.231, 5.897, 5.606], [8.792, 7.821, 9.689], [9.229, 4.284, 12.324], [0.892, 1.212, 9.135], [1.892, 6.64, 9.176], [4.74, 7.877, 11.516], [4.376, 0.424, 11.772], [6.396, 6.218, 6.75], [7.504, 8.158, 12.226], [6.425, 4.864, 7.687], [9.197, 1.808, 7.776], [1.848, 9.902, 14.455], [5.918, 7.503, 7.606], [6.14, 3.351, 7.11], [2.119, 2.193, 7.061], [5.834, 2.175, 8.18], [2.87, 2.842, 9.719], [3.899, 4.96, 6.033], [2.868, 1.209, 11.775], [10.445, 3.09, 5.802], [4.702, 3.563, 6.361], [3.873, 9.325, 11.733], [3.922, 3.708, 12.048], [0.272, 5.612, 10.8], [10.426, 7.862, 15.192], [4.193, 6.366, 11.734], [2.714, 2.86, 11.351], [5.209, 0.792, 13.024], [9.141, 0.641, 10.207], [7.493, 2.953, 6.228], [6.3, 4.355, 16.922], [7.985, 7.206, 10.976], [10.293, 8.237, 10.187], [1.247, 3.349, 11.775], [9.209, 6.753, 8.594], [0.376, 6.528, 6.775], [5.028, 0.92, 8.844], [7.648, 9.675, 11.734], [9.854, 1.72, 9.258], [5.696, 10.062, 8.344], [9.309, 6.097, 7.145], [1.32, 4.409, 7.757], [4.593, 5.105, 12.742], [7.678, 9.504, 22.545], [7.164, 10.251, 15.178], [2.424, 1.769, 24.311], [5.928, 3.14, 22.836], [10.265, 1.835, 14.878], [7.785, 8.282, 18.7], [4.18, 5.724, 23.938], [2.362, 8.098, 20.652], [2.428, 3.139, 22.838], [6.068, 9.392, 18.77], [9.427, 8.391, 22.838], [5.79, 0.404, 20.107], [5.93, 4.579, 24.362], [7.668, 1.488, 20.243], [0.599, 6.718, 20.15], [7.676, 6.979, 22.354], [0.68, 5.726, 23.938], [0.675, 6.978, 22.354], [9.428, 7.02, 24.312], [4.279, 5.519, 18.512], [2.324, 9.292, 18.904], [5.93, 9.829, 24.361], [2.44, 4.131, 18.462], [0.646, 8.114, 18.59], [0.305, 5.477, 18.395], [9.392, 2.864, 20.672], [2.425, 7.019, 24.314], [9.402, 3.12, 16.932], [2.427, 8.39, 22.84], [7.68, 5.725, 23.938], [4.172, 6.978, 22.355], [5.635, 1.746, 15.392], [0.678, 0.476, 23.936], [0.678, 9.503, 22.548], [0.736, 1.565, 20.292], [7.764, 0.356, 18.503], [9.412, 0.377, 20.408], [6.092, 6.984, 16.817], [0.674, 1.727, 22.352], [4.181, 8.372, 18.768], [9.729, -0.358, 16.792], [9.414, 4.098, 18.98], [7.72, 6.895, 20.244], [9.428, 9.829, 24.362], [4.171, 1.727, 22.352], [5.84, 4.255, 19.056], [0.68, 4.255, 22.549], [2.428, 9.828, 24.362], [2.434, 2.826, 20.738], [5.925, 1.77, 24.307], [2.348, 5.621, 20.085], [4.137, 6.811, 20.158], [2.431, 4.577, 24.363], [4.178, 0.476, 23.936], [9.425, 1.77, 24.308], [4.178, 4.254, 22.548], [5.926, 7.02, 24.31], [9.428, 3.141, 22.836], [7.555, 2.965, 18.822], [7.679, 0.477, 23.935], [4.177, 9.503, 22.548], [7.716, 5.576, 18.532], [2.337, 5.172, 16.797], [5.927, 8.391, 22.837], [4.177, 1.698, 20.314], [7.673, 1.73, 22.351], [5.932, 2.914, 20.738], [9.437, 9.593, 18.775], [9.429, 4.579, 24.362], [9.455, 8.137, 20.648], [7.679, 4.256, 22.546], [9.365, 5.563, 20.459], [2.55, 9.955, 16.964], [6.417, 2.514, 13.389], [7.986, 3.256, 14.833], [1.52, 9.73, 12.355], [4.242, 2.988, 18.769], [0.744, 0.212, 18.764], [4.411, 9.633, 15.046], [5.937, 5.684, 20.45], [4.197, 6.11, 16.163], [5.986, 8.178, 20.635], [5.519, -0.034, 17.203], [0.959, 1.207, 16.634], [9.154, 9.563, 14.726], [5.945, 7.947, 12.589], [0.659, 2.974, 18.889], [2.324, 2.561, 17.022], [6.196, 4.74, 12.892], [7.294, 2.106, 16.772], [8.274, 5.46, 13.751], [0.541, 6.328, 16.188], [2.743, 7.661, 15.759]]}, "notes_on_the_results": {"known_limit": "Where our DFT code holds a lanthanide's 4f shell in the core, it uses pslibrary's PAW files with an added f projector. That projector was set by agreement with VASP, so a repeat in VASP isn't wholly independent. "}, "run_times": ["melt and quench of 2 cells with the learned potential PET-MAD, 64 runs (165 atoms): 2,097 to 5,542 s each on 4 vCPUs (AMD EPYC, Intel Xeon).", "r²SCAN relaxation in our DFT code, 128 runs (165 atoms): 341 to 6,477 s each on 16 vCPUs (AMD EPYC, Intel Xeon).", "HSE06 single point in our DFT code, 4 runs (165 atoms): 601 to 777 s each on 16 vCPUs (AMD EPYC)."]}